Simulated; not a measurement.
{"formula": "Cs3Li2UBr9", "space_group": "P-3m1", "property": "band gap", "method": {"name": "HSE06, without phonons or spin–orbit coupling", "program": "dft", "known_error": "We have no test on such magnets, and in our tests on four magnetic dioxides of actinides HSE06 missed the measured gap by 0.3 eV on average."}, "notes": ["The least direct gap is taken within one spin.", "Spin–orbit coupling, which is left out, splits a partly filled f shell, and may change this gap markedly.", "The remaining notes are on the crystal's structure and ground state.", "The ground state's moments on uranium are the spins alone, without the orbital moments that spin–orbit coupling brings. The real moments on uranium, and their order, may be quite different, or they may vanish.", "r²SCAN+U can choose the wrong magnetic order, or give one to a crystal that really has none."], "caution": "Some of these results are doubtful; see the notes after them.", "structure": {"cell": {"a": 7.866, "c": 9.86}, "sites": [["Cs", "1a", 0, 0, 0], ["Cs", "2d", "1/3", "2/3", 0.3034], ["Li", "2d", "1/3", "2/3", 0.8981], ["U", "1b", 0, 0, 0.5], ["Br", "3e", 0.5, 0, 0], ["Br", "6i", 0.1666, 0.8334, 0.6635]], "relaxed_in": "r²SCAN+U (U = 1 eV on uranium)", "starting_structure": "a calculated one from the Alexandria database"}, "values": {"band_gap_eV": 2.94, "gap_type": "indirect", "valence_top_at": "Γ", "conduction_bottom_at": "M", "least_direct_gap_eV": 3.1, "least_direct_gap_at": "Γ", "band_gap_with_spin_orbit_eV": null, "sizes_of_the_largest_moments_within_atomic_spheres_μB": {"U": 1.94}}, "ground_state": {"method": "r²SCAN+U", "program": "dft", "energy_above_hull_meV_per_atom": 16, "band_gap_eV": 1.65, "band_gap_with_spin_orbit_eV": 1.38, "magnetic_order": "ferromagnetic", "kind_of_order_is_decided_in_this_method": false}, "notes_on_the_results": {"notes": ["Both edges belong to the majority spin.", "HSE06's state is the lower of two that were found with the d or f orbitals filled differently, by 49 meV per atom.", "HSE06 with spin–orbit coupling isn't set up here for magnets. The change that the coupling makes in r²SCAN+U would leave a gap of 2.67 eV, but what it does to this partly filled shell there needn't hold in HSE06.", "The remaining notes are on the crystal's structure and ground state.", "The magnetic order is undecided, since the lowest states are too close to rank with confidence. The spins lie 7.9 Å or more apart and hardly couple, so they would be paramagnetic at all but the lowest temperatures.", "The gap depends on the order: in r²SCAN+U and on the same k-points, another state, with opposed spins and no net moment, has a gap that is 0.09 eV wider."]}, "run_times": {"this_property": ["HSE06 single point with band energies (15 atoms, 18 k-points, bands at 3 k-points, spin-polarised): 4.7 min on 16 vCPUs (Intel Xeon).", "HSE06 single point with band energies (15 atoms, 18 k-points, bands at 3 k-points, spin-polarised): 3.3 min on 32 vCPUs (Intel Xeon).", "PBEsol+U single point, 2 runs (15 atoms, 9 k-points, spin-polarised): 10 s each on 4 vCPUs (Intel Xeon).", "PBEsol+U search for the lowest filling of the orbitals (15 atoms, 9 k-points, spin-polarised, light settings): 26 s on 4 vCPUs (Intel Xeon).", "Together these used 3.1 vCPU-hours."]}}